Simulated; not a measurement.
{"formula": "LaPtF7", "space_group": "P2_1/c", "property": "refractive index and optical absorption", "method": {"name": "r²SCAN by independent particles, moved to HSE06's gap, without excitons, local fields, phonons or spin–orbit coupling", "program": "dft", "known_error": "In our tests on 54 crystals with direct gaps over 1.2 eV, it missed the refractive index measured below the gap by 3% on average, while Abbe numbers were about a quarter too high, and absorption near the edge was often only half the measured."}, "notes": ["If p, d or f levels of Pt form a band edge, spin–orbit coupling mixes them, which can brighten a weak or forbidden transition, though not one that parity forbids. r²SCAN misplaces the f levels of La, so the transitions from or to them are unreliable.", "If this gap lies between the filled and the empty d levels of Pt, excitations within that shell can absorb light far below it.", "The onsets share the error of HSE06's gap. We have no test on such crystals, and in our tests on nine compounds of Pd, Pt or Ir without moments, none an oxide, fluoride or chloride, HSE06 missed the measured gap by 0.3 eV on average, either way.", "The remaining notes are on the crystal's structure and ground state.", "In our tests on compounds of Rh, Ir, Pd, Pt or Au with oxygen or a halogen, the gap in r²SCAN was typically 30 to 50% narrower than HSE06's, which may itself be too wide.", "With spin–orbit coupling a gap in r²SCAN is usually too narrow, so it needn't be nearer the real one than the gap without."], "caution": "Some of these results are doubtful; see the notes after them.", "structure": {"cell": {"a": 9.257, "b": 5.623, "c": 12.416, "beta": 118.45}, "sites": [["La", "4e", 0.1896, 0.2387, 0.2637], ["Pt", "4e", 0.2732, 0.7441, 0.0421], ["F", "4e", 0.0353, 0.7429, 0.9519], ["F", "4e", 0.0376, 0.608, 0.7303], ["F", "4e", 0.2608, 0.5644, 0.1707], ["F", "4e", 0.2717, 0.0337, 0.1262], ["F", "4e", 0.2799, 0.0495, 0.4624], ["F", "4e", 0.2893, 0.5728, 0.4159], ["F", "4e", 0.489, 0.2364, 0.3645]], "relaxed_in": "r²SCAN", "starting_structure": "a guess, made by putting other elements into another crystal's structure, and relaxing or resizing it with learned potentials"}, "values": {"refractive_index_at_long_wavelengths": 1.61, "electronic_permittivity": 2.58, "refractive_index_at_589_nm": 1.62, "refractive_index_at_589_nm_by_polarisation": {"along b": 1.62, "nearly perpendicular to the ab plane": 1.62, "at 7° from a": 1.63}, "birefringence_at_long_wavelengths": 0.016, "birefringence_at_589_nm": 0.017, "abbe_number": 48, "onset_of_direct_absorption_at_1_per_μm_eV": 4.94, "onset_above_band_gap_eV": 0.14, "onset_of_direct_absorption_at_10_per_μm_eV": 7.03, "direct_absorption_at_589_nm_per_μm": 0, "efficiency_of_an_ideal_solar_cell_0.5_μm_thick_by_direct_absorption_percent": 0.0}, "ground_state": {"method": "r²SCAN", "program": "dft", "energy_above_hull_meV_per_atom": 0, "magnetic_order": "none"}, "notes_on_the_results": {"notes": ["Every transition is moved up by 1.69 eV, which makes the least direct gap 4.81 eV, as in HSE06. That is also its band gap, to within 0.02 eV.", "The transition across r²SCAN's least direct gap, at Γ, is forbidden or nearly so: its Kane energy 2|p|²/m is under 0.01 eV. The first transition at that point whose mean Kane energy is 1 eV or more lies 2.69 eV higher.", "The polarisations' onsets lie close together: their spread, from where one reaches 1 per μm to where all do, is 0.03 eV.", "Up to 12 eV, the mean ε₂, smoothed by 0.1 eV, has peaks of 0.41 at 5.2 eV, 3.1 at 7.6 eV and 10 at 9.2 eV.", "Spin–orbit coupling, which is left out, narrows the least direct gap by 0.23 eV, and may move the onsets by as much.", "The remaining notes are on the crystal's structure and ground state.", "The ground state's band edges weren't searched for again with spin–orbit coupling, so its gap with that may be too wide."]}, "run_times": {"this_property": ["HSE06 single point with band energies (36 atoms, 12 k-points, bands at 9 k-points): 46 s on 16 vCPUs (AMD EPYC).", "r²SCAN single point with independent-particle optics (36 atoms, 36 k-points, 18-point k-mesh for the optics, 341 bands, k·p interpolation between the k-points): 60 s on 16 vCPUs (AMD EPYC).", "r²SCAN single point with independent-particle optics (36 atoms, 36 k-points, 1 k-point for the optics, 127 empty bands): 28 s on 16 vCPUs (AMD EPYC).", "Together these used 36 vCPU-minutes."]}}